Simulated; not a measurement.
{"property": "binding of a point defect to a dislocation", "host": "C", "host_structure": "diamond-cubic", "dislocation": "30° Shockley partial", "burgers_vector": "1/6⟨112⟩, 1.45 Å long", "line": "⟨110⟩", "glide_plane": "{111}", "form": "glide set, with its core atoms paired along the line", "defect": "interstitial C", "series": ["Interstitials at the 30° Shockley partial in diamond, by defect", "Interstitial C at the dislocations of diamond, by dislocation", "Interstitial C at the 30° Shockley partial in diamond-cubic elements, by host"], "definition": "The defect's energy in the perfect crystal less that at its best place found at the core, each over the same cell without it, so that a positive value means attraction. The defect is defined by the atoms added and removed, and may take any shape. The main value has the Fermi level at the middle of each method's own gap, and on each side the charge that HSE06 makes stable there, among those found. The cores' own bands keep their filling.", "cell": "A periodic cell of 576 atoms, 10.1 Å long along the line, has two straight dislocations of opposite sign, joined by a ribbon of intrinsic stacking fault. Each lies 11 Å from the nearest other, and the cell was strained to cancel its mean stress, except along the line. One dislocation takes the defect.", "method": "Plane-wave PAW DFT in our DFT code, at 0 K, with no vibrations or spin–orbit coupling. Every run has a cutoff of 330 eV (the middle of its fade, and below the program's default for many elements) and Gaussian smearing of 0.01 eV. r²SCAN relaxed the structures, at its own lattice. The values in HSE06 and a dielectric-dependent r²SCAN hybrid (17.3% exact exchange, which is 1/ε∞ in r²SCAN) are single points on those. Each supercell's energy follows our DFT code's search for lower electronic states, magnetic ones included. The reference is a perfect supercell of 576 atoms with the same length along the line. Forces are under 0.02 eV/Å, at the k-point (¼, ¼, ¼). Charged cells have Kumagai and Oba's correction, with r²SCAN's static permittivity (a mean of 5.8), and the two cells are aligned by the potential at the atoms farthest from the cores. A charge counts only where our own test finds its carriers bound to the defect, and not spread through the cell or along a core. A carrier that only a hybrid's own relaxation would trap is missed.", "search": "At the core the learned potential PET-MAD made 96 relaxations, from unlike hollows and other places and from random leaps. At each charge of the main search another learned potential relaxed 76 starts. DFT relaxed 16 structures: the lowest of those, and at other charges its own lowest. The perfect crystal was searched likewise, with 5 in DFT.", "known_errors": "This kind of calculation missed its small check against measurements. In Si, r²SCAN binds neutral O 44% and neutral B 90% more strongly than measured, and neutral Au 53% more weakly, though measurements average over sites. A weaker check of sites, mostly against images of nitride alloys, passed with 9 of 10: in eight cases in GaN, AlN and diamond (four from one experiment) r²SCAN puts the solute on the observed side of the core, as its size alone would, and in GaN it picks the dislocation that gathers more Al, but not the one that gathers more Mg. Binding energies in other hosts, and the charge levels, are unchecked. In 15 repeats, a cell with 1.8 times the atoms changed r²SCAN's binding by 0.025 eV (3%) on average, and by up to 0.08 eV (20%) for a charged dopant in GaAs. In 5, a longer line changed it by 0.016 eV (1%) on average. In 29 random cases, two searches from different seeds, one twice as wide and neither with exchanges of atoms, gave main values within 0.05 eV in 25. For a vacancy and an interstitial in SiC they differed by 0.6 and 0.7 eV (19 and 66%). In 6 cases the energy at some charge differed by over 0.1 eV, so the other charges and the levels are less sure. On 67 bindings in 14 semiconductors, r²SCAN in VASP differed by 0.024 eV (2%) on average, and at most by 0.18 eV (43%), for Cu in InP. That leaves out five in which VASP ended in another spin state, and those in which it gave no value. In 58 tests of r²SCAN, PBEsol and RPBE on small cells, these settings gave forces within 0.5% of those at 600 eV with the default cores.", "charge": {"at_the_core": 0, "in_the_perfect_crystal": 0}, "binding_energy_eV": {"r²SCAN": 4.72, "HSE06": 4.96, "dielectric-dependent r²SCAN hybrid": 4.73}, "agreement": "All find attraction. They span 0.24 eV, or 5% of their mean size.", "by_charge": {"+2": {"r²SCAN at the core": "leaves holes in a band", "r²SCAN in the perfect crystal": "leaves holes in a band"}, "+1": {"r²SCAN at the core": "3 C at 0.58–1.72 Å from the defect's middle, 1.0 μB", "r²SCAN in the perfect crystal": "4 C at 0.64–1.72 Å from the defect's middle, 1.0 μB", "binding_eV": {"r²SCAN": 4.4, "HSE06": 4.39}}, "0": {"r²SCAN at the core": "a central C with 4 C at 1.43–1.54 Å, 0.0 μB", "r²SCAN in the perfect crystal": "2 C at 0.65 Å from the defect's middle, 0.0 μB", "binding_eV": {"r²SCAN": 4.72, "HSE06": 4.96}}, "−1": {"r²SCAN at the core": "a central C with 4 C at 1.37–1.57 Å, 1.0 μB", "r²SCAN in the perfect crystal": "4 C at 0.64–1.72 Å from the defect's middle, 1.0 μB", "binding_eV": {"r²SCAN": 5.52, "HSE06": 5.51}}, "−2": {"r²SCAN at the core": "a central C with 4 C at 1.37–1.57 Å, 0.0 μB, but not stable while the clean core is neutral, so the core itself may hold these carriers", "r²SCAN in the perfect crystal": "3 C at 0.64–1.72 Å from the defect's middle, 0.0 μB, and metastable, as freeing carriers to a band gains 0.33 eV"}}, "charge_levels": {"about": "Transitions between the charges that count, in eV above the perfect crystal's valence edge, so with no shallow, hydrogen-like ones. HSE06 has only the charges that r²SCAN makes stable, or nearly so, in or near its gap, at the core or in the crystal. The core's are given only within the window in which the clean core stays neutral, as judged by the clean array's bands and by opening a bond to trap two carriers. Here it's narrowed by a deeper trap, which separate runs found by relaxing a guest's charged form without the guest.", "r²SCAN": {"crystal's_gap": 4.38, "in_the_perfect_crystal": {"+1/0": 0.61, "0/−1": 3.69}, "window": [0.07, 3.77], "at_the_core": {"+1/0": 0.3, "0/−1": 2.89}, "binding_eV_with_the_Fermi_level_at_the_window's_ends": [4.4, 5.52]}, "HSE06": {"crystal's_gap": 5.29, "in_the_perfect_crystal": {"+1/0": 1.13, "0/−1": 4.22}, "window": [0.07, 4.58], "at_the_core": {"+1/0": 0.56, "0/−1": 3.66}, "binding_eV_with_the_Fermi_level_at_the_window's_ends": [4.39, 5.51]}}, "by_place": {"about": "r²SCAN's binding at each unlike place that it relaxed, with the charge 0 there and in the perfect crystal.", "columns": ["x from the core's middle (Å)", "y", "the clean site's volume (% over the crystal's)", "nearest atoms", "binding (eV)"], "rows": [[0.0, -1.5, 6.1, "a central C with 4 C at 1.43–1.54 Å", 4.72], [1.3, 0.2, 3.8, "4 C at 0.48–1.67 Å from the defect's middle", 4.72], [0.1, 0.9, 2.3, "a central C with 4 C at 1.38–1.56 Å", 4.47], [0.1, 0.8, 2.4, "4 C at 0.53–1.64 Å from the defect's middle", 3.65]]}, "structures_in_r²SCAN": {"about": "Of the main states. Atoms are given in Å from the middle of the defect, with z along the line, and at the core y normal to {111}. The crystal's nearest neighbours are 1.54 Å apart. An interstitial's clean site is the six nearest atoms of the clean cell.", "clean_core": {"period_ang": 5.03, "in_5.03_ang_of_line": {"rings_of_3_4_5_or_7_atoms": {"5": 3}, "atoms_without_their_four_usual_neighbours": {}}, "shortest_and_longest_bonds_ang": {"C–C": [1.47, 1.71]}, "least_and_greatest_bond_angle_deg": [91, 125]}, "at_the_core": {"ang_from_the_core's_middle": 1.5, "side": "away from the extra half-plane (stretched)", "clean_site's_Voronoi_volume_percent_over_the_crystal's": 6.1, "electron's_potential_energy_at_the_clean_site_over_the_far_atoms'_eV": -0.17, "nearest_atoms": "a central C with 4 C at 1.43–1.54 Å", "host_atoms_that_moved_over_0.3_bonds": 0, "moment_added_to_the_cell_muB": 0.0, "atoms": ["C 0.01 0.00 0.01", "C -1.34 0.35 -0.32", "C -0.02 -0.47 1.42", "C 1.35 0.29 -0.61", "C -0.66 -0.48 -1.29", "C 2.13 -0.36 0.49", "C 1.40 0.12 1.75", "C -1.28 1.82 -0.42", "C -0.41 -1.97 -1.15", "C 1.47 1.78 -0.65", "C -0.22 -1.98 1.44", "C 0.46 -2.47 0.20", "C 0.12 2.38 -0.90", "C -1.02 0.15 2.43", "C -2.62 -0.35 -0.05"]}, "in_the_perfect_crystal": {"nearest_atoms": "2 C at 0.65 Å from the defect's middle", "host_atoms_that_moved_over_0.3_bonds": 1, "moment_added_to_the_cell_muB": 0.0, "relaxation_volume_from_the_cell's_pressure_ang3": 10.9, "atoms": ["C -0.27 -0.38 -0.45", "C 0.27 0.38 0.45", "C -0.85 0.44 -1.44", "C -0.70 0.65 1.44", "C -0.07 -1.73 -0.13", "C 1.61 0.64 0.13", "C 2.16 0.01 -1.21", "C 0.71 -2.04 1.22", "C -2.14 0.02 1.25", "C -0.73 2.01 -1.24", "C -0.03 -0.02 -2.61", "C 0.01 0.04 2.61", "C -1.51 -2.15 -0.04", "C 1.52 2.14 0.04", "C 0.72 -2.15 -1.33", "C 2.27 0.04 1.33", "C -2.27 -0.02 -1.34", "C -0.73 2.15 1.34"]}}, "run_times": ["r²SCAN relaxation of the host alone in the dipole's cell, with a search for lower electronic states, in our DFT code (576 atoms): 303 s on 8 vCPUs (AMD EPYC).", "a search of a defect's sites and shapes, with the learned potential PET-MAD, 2 runs (576 atoms): 560 to 981 s each on 16 vCPUs (AMD EPYC).", "r²SCAN relaxation of the defect in the dipole's cell, with a search for lower electronic states, in our DFT code, 16 runs (577 atoms): 14 to 50 s each on one H100.", "relaxations with a learned potential, and not DFT, 10 runs (577 atoms): 12 to 56 s each on one shared H100.", "HSE06 single point of the defect in the dipole's cell, with a search for lower electronic states, in our DFT code, 4 runs (577 atoms): 22 to 25 s each on one H100.", "HSE06 single point of the host alone in the dipole's cell, with a search for lower electronic states, in our DFT code (576 atoms): 27 s on one H200.", "r²SCAN relaxation of carriers that the clean core traps, in the dipole's cell, with a search for lower electronic states, in our DFT code, 2 runs (576 atoms): 332 to 744 s each on 8 vCPUs (AMD EPYC).", "dielectric-dependent r²SCAN hybrid single point of the defect in the dipole's cell, with a search for lower electronic states, in our DFT code (577 atoms): 27 s on one H100.", "dielectric-dependent r²SCAN hybrid single point of the host alone in the dipole's cell, with a search for lower electronic states, in our DFT code (576 atoms): 30 s on one H200.", "r²SCAN relaxation of the host alone in the perfect supercell, with a search for lower electronic states, in our DFT code (576 atoms): 261 s on 8 vCPUs (AMD EPYC).", "r²SCAN relaxation of the defect in the perfect supercell, with a search for lower electronic states, in our DFT code, 5 runs (577 atoms): 15 to 47 s each on one H100.", "HSE06 single point of the defect in the perfect supercell, with a search for lower electronic states, in our DFT code, 4 runs (577 atoms): 22 to 43 s each on one H100.", "HSE06 single point of the host alone in the perfect supercell, with a search for lower electronic states, in our DFT code (576 atoms): 25 s on one H200.", "dielectric-dependent r²SCAN hybrid single point of the defect in the perfect supercell, with a search for lower electronic states, in our DFT code (577 atoms): 27 s on one H100.", "dielectric-dependent r²SCAN hybrid single point of the host alone in the perfect supercell, with a search for lower electronic states, in our DFT code (576 atoms): 42 s on one H200."]}